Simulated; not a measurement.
{"formula": "Sc2Rh2Ga", "space_group": "Immm", "property": "plasma frequency and Fermi velocity", "method": {"name": "r²SCAN", "program": "The DFT code and BoltzTraP2 26.3.1", "known_error": "In our tests on 28 metals, its plasma frequencies missed the measured ones by 13% in the median and were mostly too high, most of all in the magnets Fe and FeSn, at 1.7 and 2.6 times the measured."}, "notes": ["BoltzTraP2 interpolated the bands from 2547 irreducible k-points. The sums over the Fermi surface are at 300 K, without spin–orbit coupling. The plasma frequency is Drude's, unscreened. All electrons are taken to have one mean free path λ, which isn't calculated. Correlations that make electrons heavier are left out."], "structure": {"cell": {"a": 4.068, "b": 5.616, "c": 7.634}, "sites": [["Sc", "4i", 0, 0, 0.2987], ["Rh", "4g", 0, 0.2621, 0], ["Ga", "2b", 0, 0.5, 0.5]], "relaxed_in": "r²SCAN", "starting_structure": "a calculated one from the Alexandria database"}, "values": {"plasma_frequency_eV": 4.0, "rms_fermi_velocity_1e5_m_per_s": 4.47, "resistivity_times_mean_free_path_1e-16_ohm_m2": 15.2, "lowest_plasma_frequency_eV": 2.88, "highest_plasma_frequency_eV": 5.37, "resistivity_times_mean_free_path_along_best_axis_1e-16_ohm_m2": 9.42, "resistivity_times_mean_free_path_along_worst_axis_1e-16_ohm_m2": 24.7}, "ground_state": {"method": "r²SCAN", "program": "dft", "energy_above_hull_meV_per_atom": 71, "magnetic_order": "none"}, "notes_on_the_results": {"notes": ["The plasma frequency is 5.37 eV along a, 3.30 along c and 2.88 along b, with a root mean square of 4.00. On their own k-mesh, these sums have 0.53 states per eV and atom at the Fermi level.", "The resistivity times λ is 9.42 × 10⁻¹⁶ Ω m² along a, 19.9 along c and 24.7 along b, with a harmonic mean of 15.2."]}, "run_times": {"this_property": ["r²SCAN single point with band energies, 5 runs (5 atoms, 576 k-points): from 7 s (bands at 152 k-points) to 22 s (bands at 356 k-points) on 4 vCPUs, summing to 81 s.", "r²SCAN single point with band energies, 3 runs (5 atoms, 576 k-points): from 9 s (bands at 1,024 k-points) to 13 s (bands at 1,274 k-points) on 16 vCPUs, summing to 32 s.", "BoltzTraP2, band interpolation and Boltzmann transport, 4 runs (5 atoms, 3 bands): from 5 s (152 irreducible k-points) to 37 s (2,547 irreducible k-points) on 4 vCPUs (AMD EPYC), summing to 55 s.", "Together these used 18 vCPU-minutes."]}}